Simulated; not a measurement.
{"formula": "Ba6Pd5O15", "space_group": "C2", "property": "electric field gradients and quadrupole couplings", "method": {"name": "r²SCAN", "program": "dft", "known_error": "In our tests on 74 crystals, 83 quadrupole couplings of various elements lay typically 10% from the measured ones, and within 25% four times in five, though small ones can be far off."}, "notes": ["The gradients are for atoms at rest. Vzz is the tensor's principal value of largest size. A coupling is the size of eQVzz/h, for the isotope's tabulated quadrupole moment Q (Stone, IAEA, INDC(NDS)-0833, 2021). A site's number counts its element's sites in the structure's order.", "The remaining notes are on the crystal's structure and ground state.", "In our tests on compounds of Rh, Ir, Pd, Pt or Au with oxygen or a halogen, the gap in r²SCAN was typically 30 to 50% narrower than HSE06's, which may itself be too wide."], "caution": "Some of these results are doubtful; see the notes after them.", "structure": {"cell": {"a": 10.86, "b": 10.07, "c": 7.379, "beta": 96.14}, "sites": [["Ba", "2a", 0, 0, 0], ["Ba", "2b", 0, 0.1735, 0.5], ["Ba", "4c", 0.1676, 0.6678, 0.8385], ["Ba", "4c", 0.1832, 0.5173, 0.3466], ["Pd", "2a", 0, 0.3973, 0], ["Pd", "4c", 0.0958, 0.8396, 0.4033], ["Pd", "4c", 0.2083, 0.3294, 0.7906], ["O", "2b", 0, 0.6873, 0.5], ["O", "4c", 0.0387, 0.4044, 0.7351], ["O", "4c", 0.0759, 0.9127, 0.6521], ["O", "4c", 0.1124, 0.7603, 0.1582], ["O", "4c", 0.143, 0.1575, 0.8528], ["O", "4c", 0.1885, 0.3982, 0.0373], ["O", "4c", 0.1878, 0.9936, 0.3039], ["O", "4c", 0.2332, 0.2674, 0.5305]], "relaxed_in": "r²SCAN", "starting_structure": "a guess, made by putting other elements into another crystal's structure, and relaxing or resizing it with learned potentials"}, "values": {"sites": {"Ba1": {"Vzz_1e21_V_per_m2": -2.34, "asymmetry": 0.81, "isotope": "137Ba", "quadrupole_coupling_size_MHz": 13.4, "highest_NQR_line_MHz": 7.38}, "Ba2": {"Vzz_1e21_V_per_m2": 12.2, "asymmetry": 0.75, "isotope": "137Ba", "quadrupole_coupling_size_MHz": 69.4, "highest_NQR_line_MHz": 37.8}, "Ba3": {"Vzz_1e21_V_per_m2": 9.42, "asymmetry": 0.41, "isotope": "137Ba", "quadrupole_coupling_size_MHz": 53.8, "highest_NQR_line_MHz": 27.6}, "Ba4": {"Vzz_1e21_V_per_m2": 4.07, "asymmetry": 0.95, "isotope": "137Ba", "quadrupole_coupling_size_MHz": 23.2, "highest_NQR_line_MHz": 13.2}, "Pd1": {"Vzz_1e21_V_per_m2": null}, "Pd2": {"Vzz_1e21_V_per_m2": null}, "Pd3": {"Vzz_1e21_V_per_m2": null}, "O1": {"Vzz_1e21_V_per_m2": -13.1, "asymmetry": 0.04, "Vzz_axis": "at 89° to its shortest bond (to Pd)", "isotope": "17O", "quadrupole_coupling_size_MHz": 8.13, "highest_NQR_line_MHz": 2.44}, "O2": {"Vzz_1e21_V_per_m2": -11.6, "asymmetry": 0.65, "Vzz_axis": "at 87° to its shortest bond (to Pd)", "isotope": "17O", "quadrupole_coupling_size_MHz": 7.19, "highest_NQR_line_MHz": 2.02}, "O3": {"Vzz_1e21_V_per_m2": -13.1, "asymmetry": 0.09, "Vzz_axis": "at 89° to its shortest bond (to Pd)", "isotope": "17O", "quadrupole_coupling_size_MHz": 8.1, "highest_NQR_line_MHz": 2.43}, "O4": {"Vzz_1e21_V_per_m2": -12.2, "asymmetry": 0.22, "Vzz_axis": "at 89° to its shortest bond (to Pd)", "isotope": "17O", "quadrupole_coupling_size_MHz": 7.57, "highest_NQR_line_MHz": 2.25}, "O5": {"Vzz_1e21_V_per_m2": 17.1, "asymmetry": 0.09, "Vzz_axis": "towards a neighbouring Pd", "isotope": "17O", "quadrupole_coupling_size_MHz": 10.6, "highest_NQR_line_MHz": 3.17}, "O6": {"Vzz_1e21_V_per_m2": -11.5, "asymmetry": 0.66, "Vzz_axis": "at 87° to its shortest bond (to Pd)", "isotope": "17O", "quadrupole_coupling_size_MHz": 7.12, "highest_NQR_line_MHz": 1.99}, "O7": {"Vzz_1e21_V_per_m2": -11.3, "asymmetry": 0.59, "Vzz_axis": "at 89° to its shortest bond (to Pd)", "isotope": "17O", "quadrupole_coupling_size_MHz": 6.96, "highest_NQR_line_MHz": 1.97}, "O8": {"Vzz_1e21_V_per_m2": -12.3, "asymmetry": 0.24, "Vzz_axis": "at 89° to its shortest bond (to Pd)", "isotope": "17O", "quadrupole_coupling_size_MHz": 7.62, "highest_NQR_line_MHz": 2.26}}}, "ground_state": {"method": "r²SCAN", "program": "dft", "energy_above_hull_meV_per_atom": 2, "magnetic_order": "none"}, "notes_on_the_results": {"notes": ["In 10²¹ V/m², Vzz comes out as −12.8 (asymmetry 0.58) at Pd1, +2.14 (asymmetry 0.09) at Pd2 and −1.73 (asymmetry 0.40) at Pd3. That isn't given as a value, since it's what is left of large parts that cancel, on which our codes have disagreed.", "By Löwdin's projections, O1's p orbital along the axis of Vzz holds 1.84 electrons, and the two across it 1.52 each on average; O3's p orbital along the axis of Vzz holds 1.83 electrons, and the two across it 1.52 each on average; O5's p orbital along the axis of Vzz holds 1.33 electrons, and the two across it 1.78 each on average. These counts move charge from anions to cations, so they compare only between sites with like neighbours, and to about 0.03 electron. In our tests such counts followed large changes of a gradient, but not always those of about 10%.", "Where the asymmetry is near 1, Vzz's sign and axis say little.", "The remaining notes are on the crystal's structure and ground state.", "Learned potentials relaxed some other structures of this formula and put them higher, and DFT didn't calculate them, so one may still be lower."]}, "run_times": {"this_property": ["r²SCAN single point with electric field gradients (26 atoms, 108 k-points): 24 s on 16 vCPUs (AMD EPYC).", "r²SCAN single point (26 atoms, 108 k-points): 35 s on 16 vCPUs (AMD EPYC).", "Together these used 16 vCPU-minutes."]}}